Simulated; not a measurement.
{"formula": "LaZnGa3", "space_group": "I4mm", "property": "optical response and colour of a metal", "method": {"name": "r²SCAN", "program": "dft", "known_error": "In our tests on 21 metals, its reflectance near 633 nm missed the measured one by 4 percentage points in the median, but by 19 to 28 in copper, TiN and AuAl₂, and in an earlier test by 38 in VN."}, "notes": ["The spectrum is that of independent particles, without local fields or spin–orbit coupling. The free electrons' damping isn't calculated, but taken as 0.1 eV. The transitions between bands are smeared by 0.1 eV, and their lifetimes, which would smooth peaks and dips, are left out.", "A reflectance is a flat surface's at normal incidence, and the colour is that of its mirror reflection in daylight. They and ε are means over polarisations. The film is free-standing and has that mean ε, and the sunlight is AM1.5G. The sphere is far smaller than the wavelength, and a value for a range is a mean over photon energy. The dip is the lowest clear local minimum from 390 to 750 nm, and its place is only rough.", "r²SCAN misplaces the f levels of La, so the transitions from or to them are unreliable.", "The lowest plasmon is taken as the first energy at which ε₁ rises through zero with an ε₂ under 2, or under 5 if that zero is sharp. The strongest peak of energy loss can lie far higher. Over 8 eV ε₁ often grazes zero, so the plasmon can be many eV wide, and another zero could have counted. Its energy hasn't been tested against measurement."], "structure": {"cell": {"a": 4.353, "c": 10.473}, "sites": [["La", "2a", 0, 0, 0], ["Zn", "2a", 0, 0, 0.3792], ["Ga", "2a", 0, 0, 0.6132], ["Ga", "4b", 0, 0.5, 0.252]], "relaxed_in": "r²SCAN", "starting_structure": "a calculated one from the Alexandria database"}, "values": {"unscreened_plasma_energy_of_free_electrons_eV": 4.2, "least_unscreened_plasma_energy_over_polarisations_eV": 2.86, "polarisation_of_plasmon_and_onset": "across c", "lowest_plasmon_eV": 13.41, "interband_onset_eV": null, "reflectance_percent": {"450 nm": 61, "550 nm": 60, "633 nm": 62, "650 nm": 61}, "permittivity_at_633_nm": {"ε1": -2.8, "ε2": 31}, "dip_in_reflectance": {"wavelength_nm": 480, "reflectance_percent": 58}, "interband_ε2": {"0.5 eV": 78, "0.75 eV": 53, "1 eV": 42, "1.25 eV": 35, "1.5 eV": 31, "2 eV": 30, "3 eV": 20, "5 eV": 6.6}, "plasmonic_quality_−ε1/ε2_at_633_nm": 0.09, "colour_CIELAB": {"L*": 82, "a*": 2, "b*": 0, "C*": 2}, "sunlight_absorbed_by_an_opaque_piece_percent": 36, "daylight_through_a_10_nm_film_percent": 16, "width_of_hyperbolic_range_eV": 0.0, "absorption_of_a_small_sphere_in_water_um2_per_um3": {"400 to 700 nm": 11, "700 to 1350 nm": 4.1}, "mean_interband_ε2_from_800_to_2500_nm": 44}, "ground_state": {"method": "r²SCAN", "program": "dft", "energy_above_hull_meV_per_atom": 0, "magnetic_order": "none"}, "notes_on_the_results": {"notes": ["The free electrons' plasma energy is 4.20 eV (4.7 across c and 2.9 along c). The plasmon is given for light polarised across c, where the crystal conducts best. That polarisation's ε₁ first rises through zero at 1.75 eV, but with an ε₂ of 28 that is too damped to count as a plasmon. The lowest zero that is sharp, or has little loss, is the plasmon at 13.41 eV.", "For light polarised across c, the ε₂ of the transitions between bands is already over 1 at 0.3 eV, the lowest energy that is looked at, so no onset is given. A clear window, in which it stays under 1 just above the plasmon, is looked for only where the plasmon lies under 5 eV.", "The absorption of a small sphere of it in water has no strong, clear peak between 0.5 and 5 eV, but rises to 71 μm² per μm³ by 5 eV. The sphere's plasmon needs ε₁ near −3.5 and a small ε₂.", "From 0.36 eV to 1.74 eV, ε₁ is negative for one polarisation and positive for another. But to count as hyperbolic it has to be larger in size than ε₂ in both, and no such range is 0.05 eV wide. Within that stretch it comes nearest at 0.68 eV, where ε is −42 + 62i across c and 24 + 50i along c."]}, "run_times": {"this_property": ["r²SCAN single point with independent-particle optics (5 atoms, 600 k-points, 42 empty bands, k·p interpolation between the k-points): 22 min on 4 vCPUs (AMD EPYC)."]}}